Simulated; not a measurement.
{"formula": "Ga(IO3)3", "space_group": "P6_3", "property": "surface energy and band edges", "of": {"face": "(0 0 0 1)", "terminations": ["3 I, with 3 O at 0.46 Å beneath it as cut", "Ga, with 3 O at 0.57 Å beneath it as cut"]}, "method": {"name": "r²SCAN on a slab", "program": "dft"}, "notes": ["The cut breaks 4.2 Ga–O (1.97 Å) bonds per nm², for the two new faces together.", "The slab's two sides differ, so its energy and stress are their means, and any pair of numbers is in the order of the terminations.", "The slab is bare and stoichiometric. A learned potential (PET-OMat) chose its cut.", "The values leave out spin–orbit coupling.", "The remaining notes are on the crystal's structure and ground state.", "The gap in r²SCAN is typically 20 to 30% too narrow, by our tests."], "caution": "Some of these results are doubtful; see the notes after them.", "values": {"mean_surface_energy_J_per_m2": null, "ionisation_energy_eV": null, "electron_affinity_eV": null}, "structure": {"cell": {"a": 9.128, "c": 5.308}, "sites": [["Ga", "2b", "1/3", "2/3", 0], ["I", "6c", 0.0226, 0.3364, 0.642], ["O", "6c", 0.0482, 0.2207, 0.8928], ["O", "6c", 0.127, 0.5498, 0.7894], ["O", "6c", 0.1915, 0.7128, 0.2283]], "relaxed_in": "r²SCAN", "starting_structure": "a measured one from the Crystallography Open Database", "slab": {"atoms": 78, "thickness_A": 15.9, "surface_cell": {"a": 9.13, "b": 9.13, "gamma": 120.0}}}, "ground_state": {"method": "r²SCAN", "program": "dft", "energy_above_hull_meV_per_atom": 0, "magnetic_order": "none"}, "notes_on_the_results": {"notes": ["As cut, the slab has an electric field inside, from a polar cut or from charge that passes between its sides, and it wasn't relaxed. Another termination of this face needn't have one. Such a field tilts a slab's levels, and makes its energy depend on its thickness. So its figures are unreliable, and none is given as a value."], "on_the_method": {"known_error": "None applies, since it gives no value."}}, "run_times": {"this_property": ["The learned potential PET-OMat, first guess at the structure, which DFT may not use (26 atoms): 10 s on 4 vCPUs (Intel Xeon).", "The learned potential PET-OMat, screening and relaxations of candidate slabs, 5 runs: from 3.1 min (at most 128 atoms, 1 face) to 11 min (at most 128 atoms, 10 faces) on 16 vCPUs, summing to 27 min.", "r²SCAN relaxation in a fixed cell (52 atoms, 8 k-points, cell with vacuum, 11 steps): 4.2 min on 4 vCPUs (Intel Xeon Platinum 8488C).", "r²SCAN relaxation in a fixed cell, 3 runs (78 atoms, cell with vacuum): from 2.1 min (4 k-points, 13 steps) to 3.4 min (8 k-points, 11 steps) on 16 vCPUs (AMD EPYC), summing to 8.9 min.", "r²SCAN single point, 2 runs (cell with vacuum): 30 s (52 atoms, 12 k-points) and 72 s (78 atoms, 8 k-points) on 16 vCPUs (AMD EPYC).", "r²SCAN single point, 3 runs (26 atoms): from 23 s (48 k-points) to 6.0 min (540 k-points) on 4 vCPUs, summing to 7.0 min.", "r²SCAN single point (78 atoms, 36 k-points, cell with vacuum): 8 s on one H100 GPU.", "r²SCAN relaxation in a fixed cell, 4 runs (cell with vacuum): from 53 s (78 atoms, 8 k-points, 6 steps) to 12 min (130 atoms, 16 k-points, 12 steps) on 16 vCPUs (AMD EPYC), summing to 18 min.", "r²SCAN single point, 14 runs: from 12 s (78 atoms, 3 k-points, cell with vacuum) to 9.6 min (130 atoms, 36 k-points, cell with vacuum) on 16 vCPUs (AMD EPYC), summing to 35 min.", "r²SCAN single point, 2 runs (26 atoms): 22 s (45 k-points) and 35 s (36 k-points) on 4 vCPUs (AMD EPYC).", "r²SCAN single point with band energies, 3 runs (cell with vacuum): from 97 s (78 atoms, 12 k-points, bands at 18 k-points) to 12 min (130 atoms, 36 k-points, bands at 14 k-points) on 16 vCPUs (AMD EPYC), summing to 18 min.", "r²SCAN single point with band energies, 2 runs (26 atoms, bands at 1 k-point): 14 s (16 k-points) and 21 s (36 k-points) on 4 vCPUs (AMD EPYC).", "HSE06 single point with band energies (26 atoms, 16 k-points, bands at 2 k-points): 48 s on 16 vCPUs (AMD EPYC).", "HSE06 single point, 3 runs (cell with vacuum): from 75 s (52 atoms, 6 k-points) to 8.9 min (78 atoms, 6 k-points) on 16 vCPUs (AMD EPYC), summing to 12 min.", "Together these used 33 vCPU-hours and 8 s of an H100.", "These runs were for 6 cuts of its faces together."]}}